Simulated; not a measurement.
{"formula": "MnAsO4·H2O", "space_group": "C2/c", "property": "lattice thermal conductivity", "of": {"temperature_K": 300}, "method": {"name": "the phonons' Boltzmann equation with three-phonon, four-phonon and isotope scattering but none by spins, and wave-like tunnelling between branches, on forces from r²SCAN+U", "program": "The DFT code, phono3py 4.13 and FourPhonon 1.3, with our own scripts for the force constants", "known_error": "In our test of r²SCAN near 300 K on 44 crystals that are bonded in three dimensions, it lay typically 13% above single crystals' measured values and 50% above polycrystals', and one in ten was off by a factor of 2. None of those was a metal or a magnet, or held hydrogen."}, "notes": ["The crystal is taken as perfectly ordered, and any mixing of its elements on one kind of site, as in a solid solution, would usually lower the conductivity, and greatly if their masses differ widely.", "The conductivity is a mean over directions, for the perfect lattice as it is at 0 K, whether or not that survives to this temperature.", "The force constants were fitted to the forces in 40 randomly displaced supercells, with Born charges found by perturbation theory with PBEsol+U, on the crystal as relaxed in that, with a U of 3.9 eV on Mn.", "The forces are those of the antiferromagnetic state that was calculated, at 0 K. Heat that the spins carry is left out, and so is their scattering of phonons. That scattering would lower the lattice's part, above all where the spins are disordered. In our test at 300 K, MnF₂, MnO and MnTe, and NiO and Fe₂O₃ with a U, came out at 0.7 to 1.4 times their measured conductivities, but Cr₂O₃ at 3.4 times.", "The strongest bonds set the cubic forces' share, which says little of a loosely held atom.", "The carriers' medians are weighted by the heat that each mode carries, and that of the free path needn't be the product of the other two. These medians follow whichever modes still carry the heat, so more scattering can raise them.", "Branches are counted from the lowest at each wavevector.", "The phonons' mesh has 350 wavevectors, and a listed mode's share of the heat is that of all its equivalent wavevectors together. The modes nearest Γ also stand for the longer waves that the mesh misses, so their shares, and those of the lowest frequencies, depend on the mesh. The four-phonon rates are sampled at random, so the lifetime and share of a mode that is scattered mostly that way can be far off.", "Tunnelling between branches is in the conductivity, and is left out of the shares of the heat and of the medians.", "Hydrogen's zero-point motion is large, and its effect on the force constants is left out. In our test, r²SCAN gave LiH 1.5 times its measured conductivity, and NaH 3 times a pressed pellet's.", "An element's sites are numbered in the order in which the structure lists them.", "The heat capacity and the diffusivity too are the vibrations' alone.", "Wavevectors q are in the reciprocal axes of the conventional cell.", "The remaining notes are on the crystal's structure and ground state.", "In our tests on oxides, the gap in r²SCAN with a U missed measured ones by 0.5 eV on average, and was about as often too wide as too narrow.", "r²SCAN+U can choose the wrong magnetic order, or give one to a crystal that really has none."], "values": {"conductivity_W_per_m_K": 6.1, "conductivity_by_axis_W_per_m_K": {"a": 6.8, "b": 7.3, "c": 5.5}, "principal_conductivities_W_per_m_K": [3.9, 7.2, 7.3], "isotopically_pure_conductivity_W_per_m_K": 6.1, "conductivity_in_100_nm_grains_W_per_m_K": 4.6, "conductivity_by_axis_within_one_100_nm_grain_W_per_m_K": {"a": 5.4, "b": 5.4, "c": 4.0}, "frequency_below_which_heat_is_carried_in_100_nm_grains_cm-1": {"50%": 82, "90%": 209}, "percent_of_heat_by_the_lowest_three_branches_in_100_nm_grains": 66, "lattice_thermal_diffusivity_mm2_per_s": 2.6, "isochoric_heat_capacity_MJ_per_m3_K": 2.37, "heat_carriers": {"median_free_path_nm": 27, "median_speed_km_per_s": 2.8, "median_lifetime_ps": 8.8, "percent_of_heat_capacity_that_carries_half_the_heat": 1.7}, "frequency_below_which_heat_is_carried_cm-1": {"50%": 70, "90%": 182}, "percent_of_heat_by_frequency_cm-1": {"0 to 50": 29, "50 to 100": 42, "100 to 150": 13, "150 to 200": 7, "200 to 250": 3, "250 to 300": 2, "over 300": 3}, "percent_of_heat_by_branch": {"1": 24, "2": 25, "3": 25, "4": 4, "5": 3, "6": 2, "7 to 54": 17}, "modes_that_carry_the_most_heat": [{"branch": 3, "at": "q = (0, 1/5, 0)", "equivalent_wavevectors": 2, "frequency_cm-1": 45, "speed_km_per_s": 5.3, "lifetime_ps": 33, "percent_of_heat": 3.8}, {"branch": 3, "at": "q = (0, 0, 1/5)", "equivalent_wavevectors": 2, "frequency_cm-1": 48, "speed_km_per_s": 5.4, "lifetime_ps": 25, "percent_of_heat": 3.1}, {"branch": 2, "at": "q = (1/7, 1/5, −1/5)", "equivalent_wavevectors": 4, "frequency_cm-1": 40, "speed_km_per_s": 3.0, "lifetime_ps": 30, "percent_of_heat": 1.8}, {"branch": 2, "at": "q = (1/7, 1/5, 0)", "equivalent_wavevectors": 4, "frequency_cm-1": 38, "speed_km_per_s": 3.5, "lifetime_ps": 20, "percent_of_heat": 1.7}, {"branch": 3, "at": "q = (1/7, 0, 0)", "equivalent_wavevectors": 2, "frequency_cm-1": 37, "speed_km_per_s": 5.2, "lifetime_ps": 19, "percent_of_heat": 1.7}, {"branch": 3, "at": "q = (1/7, 0, −1/5)", "equivalent_wavevectors": 2, "frequency_cm-1": 62, "speed_km_per_s": 6.1, "lifetime_ps": 9.4, "percent_of_heat": 1.5}, {"branch": 2, "at": "q = (1/7, 2/5, −1/5)", "equivalent_wavevectors": 4, "frequency_cm-1": 67, "speed_km_per_s": 3.9, "lifetime_ps": 18, "percent_of_heat": 1.4}, {"branch": 1, "at": "q = (1/7, 1/5, 0)", "equivalent_wavevectors": 4, "frequency_cm-1": 27, "speed_km_per_s": 2.6, "lifetime_ps": 31, "percent_of_heat": 1.4}], "heat_capacity_weighted_anharmonic_linewidth_percent_of_frequency": 2.4, "cubic_forces_at_classical_thermal_displacements_percent_of_harmonic": 17, "four_phonon_percent_of_heat_carrying_phonons_scattering": 15, "tunnelling_percent_of_conductivity": 7}, "structure": {"cell": {"a": 6.995, "b": 7.906, "c": 7.485, "beta": 111.78}, "sites": [["Mn", "4c", 0.25, 0.25, 0], ["H", "8f", 0.0827, 0.0324, 0.7004], ["As", "4e", 0, 0.4303, 0.25], ["O", "4e", 0, 0.8932, 0.25], ["O", "8f", 0.0278, 0.3089, 0.077], ["O", "8f", 0.2154, 0.4505, 0.8462]], "relaxed_in": "r²SCAN+U (U = 1.7 eV on Mn)", "starting_structure": "a calculated one from the Materials Project"}, "ground_state": {"method": "r²SCAN+U", "program": "dft", "energy_above_hull_meV_per_atom": 0, "magnetic_order": "antiferromagnetic"}, "notes_on_the_results": {"notes": ["The direction of the lowest principal value lies 22° from the normal to a and b.", "The conductivity would be 19% higher without four-phonon scattering, and 1% lower in the relaxation-time approximation.", "Our own correction for the longest sound waves, which phono3py's mesh samples poorly, gives 12% of the conductivity.", "The grains' walls are taken to scatter every phonon. The conductivity in grains includes 0.44 W/(m K) of tunnelling, which was calculated again with the walls' scattering added to the modes' widths. The values by axis within one grain include tunnelling.", "Tunnelling isn't calculated again for the mean values without four-phonon scattering and with one isotope of each element, but is held at 0.44 W/(m K).", "By the fitted force constants, the lowest optical mode at Γ is 81 cm⁻¹, with 69% of its kinetic energy on O (46% on O2 and 17% on O3) and 30% on As; and the lowest mode of the waves that double the cell, at q = (0, 0, 1/2), is 52 cm⁻¹, with 42% of its kinetic energy on As, 39% on O (21% on O2 and 15% on O3) and 19% on Mn. A mode can be low because its atoms are heavy, so these shares needn't show which atom is held most loosely.", "A separate calculation of its harmonic spectrum, by frozen waves, found no imaginary mode at its own wavevectors."]}, "run_times": {"this_property": ["Drawing of randomly displaced supercells: 3 s on 4 vCPUs (AMD EPYC).", "r²SCAN+U single point, 44 runs (spin-polarised): from 20 s (144 atoms, 2 k-points) to 2.0 min (180 atoms, 2×2×2 k-mesh) on 16 vCPUs, summing to 36 min.", "PBEsol+U single point, 2 runs (36 atoms, 24 k-points, spin-polarised): 19 to 21 s each on 4 vCPUs (AMD EPYC).", "PBEsol+U single point (36 atoms, 120 k-points, spin-polarised): 18 s on 16 vCPUs (AMD EPYC).", "PBEsol+U search for the lowest filling of the orbitals (36 atoms, 8 k-points, spin-polarised, light settings): 13 s on 4 vCPUs (AMD EPYC).", "PBEsol+U relaxation (36 atoms, 24 k-points, spin-polarised, 7 steps): 15 s on 16 vCPUs (AMD EPYC).", "PBEsol+U single point with band energies, 2 runs (36 atoms, 120 k-points, spin-polarised): 21 s (bands at 22 k-points) and 33 s (bands at 84 k-points) on 16 vCPUs (AMD EPYC).", "PBEsol+U DFPT permittivity and Born charges with their ground state (36 atoms, 40 k-points, further k-points of its own for the field's response, spin-polarised): 52 s on 16 vCPUs (AMD EPYC).", "phono3py and FourPhonon, phonon Boltzmann transport with three-phonon scattering and randomly sampled four-phonon processes, after a fit of force constants to given forces (18 atoms, 350 three-phonon q-points): 4.4 min on 16 vCPUs (AMD EPYC).", "Together these used 11 vCPU-hours."]}}